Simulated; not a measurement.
{"formula": "CaCu8As4", "space_group": "I4/m", "property": "relaxed structure and formation energy", "method": {"name": "r²SCAN", "program": "dft", "known_error": "On compounds other than oxides and halides in our tests, it missed measured formation enthalpies by 0.06 eV per atom and volumes by 1.6% on average. Its competing phases and elements may have used any of our builds. Put on one zero, their energies agreed within 0.13 meV per atom in nine of ten, but about one magnetic run in fifty ended in another state."}, "notes": ["A learned potential took the relaxation's first steps, and DFT finished it. No distortion of lower symmetry was looked for, except any that an order of spins or orbitals brings, so the crystal may be unstable against one.", "The hull is built from a list of measured and predicted phases of these elements, in the same method. Most of those were relaxed by a learned potential and then loosely by DFT, which in a few left the potential's cell as it was.", "In our tests the cohesive energies of 22 transition metals missed by 0.4 eV per atom on average, and a compound carries its elements' errors in proportion.", "The states at the Fermi level are averaged over about 0.1 eV.", "A label such as Cu1 counts that element's sites, in the structure's order.", "The formation energy is relative to fcc Ca, fcc Cu and black As (not its usual form).", "Our list of phases has no other structure of this formula, so none was compared."], "values": {"formation_energy_eV_per_atom": -0.207, "energy_above_hull_meV_per_atom": 22, "cohesive_energy_eV_per_atom": 3.65, "band_gap_eV": 0.0, "states_at_fermi_level_per_eV_per_atom": 0.3, "unenhanced_sommerfeld_coefficient_mJ_per_K2_per_mol_of_atoms": 0.7, "density_g_per_cm3": 6.97, "volume_Å3_per_atom": 15.55, "magnetic_order": "none", "dimensions_of_bonding": 3, "is_polar": false, "nearest_neighbours_Å": {"Cu–As": 2.44, "Cu–Cu": 2.45, "Ca–As": 3.21}, "neighbours": {"Ca": "8 As at 3.21 Å [CaAs₈ cube]", "Cu1": "3 As (1 at 2.44 and 2 at 2.53 Å) and 8 Cu at 2.45 to 2.68 Å", "Cu2": "5 Cu (1 at 2.45, 2 at 2.54 and 2 at 2.62 Å) and 4 As (1 at 2.45, 2 at 2.53 and 1 at 2.58 Å) [CuAs₄ tetrahedron, angles 92 to 119°]", "As": "7 Cu at 2.44 to 2.58 Å and 2 Ca at 3.21 Å"}, "shortest_distances_of_other_pairs_Å": {"Ca–Cu": 3.85, "Ca–Ca": 3.85}, "lowest_mixture_of_other_formulas": [{"formula": "CaCu4As2", "space_group": "P4_2/mnm", "share_of_atoms": 0.538, "formation_energy_eV_per_atom": -0.422, "structure_is_by_analogy": true}, {"formula": "Cu", "share_of_atoms": 0.292}, {"formula": "CuAs10", "space_group": "P-1", "share_of_atoms": 0.169, "formation_energy_eV_per_atom": -0.011, "structure_is_by_analogy": true}], "energy_above_that_mixture_meV_per_atom": 22}, "structure": {"cell": {"a": 10.251, "c": 3.847}, "sites": [["Ca", "2a", 0, 0, 0], ["Cu", "8h", 0.0276, 0.3741, 0], ["Cu", "8h", 0.205, 0.6825, 0], ["As", "8h", 0.2576, 0.4368, 0]], "relaxed_in": "r²SCAN", "before_relaxation": {"source": "a guess, made by putting other elements into another crystal's structure, and relaxing or resizing it with learned potentials", "space_group": "I4/m", "cell": {"a": 10.264, "c": 3.859}, "sites": [["Ca", "2a", 0, 0, 0], ["Cu", "8h", 0.0288, 0.3724, 0], ["Cu", "8h", 0.2053, 0.6835, 0], ["As", "8h", 0.257, 0.4378, 0]]}}, "notes_on_the_results": {"notes": ["Through its 8 As, Ca shares faces with 2 Ca, edges with 16 Cu, and corners with 24 Cu. Through its 3 As, Cu1 shares edges with 1 Ca and 3 Cu, and corners with 4 Ca and 12 Cu (Cu–As–Cu 65 to 129°). Through its 4 As, Cu2 shares edges with 3 Ca and 5 Cu, and corners with 2 Ca and 14 Cu (Cu–As–Cu 89 to 178°).", "The relaxed crystal is itself among the listed phases, one built by analogy with a form of BaCu₈As₄.", "No lower state came from starting with parallel spins."]}, "run_times": {"relaxation_and_ground_state": ["The learned potential PET-MAD, first guess at the structure, which DFT may not use (13 atoms): 19 s on 4 vCPUs (AMD EPYC).", "r²SCAN single point, 4 runs (13 atoms): from 16 s (160 k-points, light settings) to 38 s (160 k-points, spin-polarised, light settings) on 4 vCPUs (Intel Xeon), summing to 1.7 min.", "r²SCAN single point (13 atoms, 648 k-points): 20 s on 16 vCPUs (Intel Xeon).", "r²SCAN relaxation, 2 runs (13 atoms, 4 steps): 10 s (180 k-points) and 45 s (648 k-points) on 16 vCPUs (Intel Xeon).", "r²SCAN single point with band energies (13 atoms, 320 k-points, bands at 166 k-points): 34 s on 16 vCPUs (Intel Xeon).", "Together these used 37 vCPU-minutes."]}}